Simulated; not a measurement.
{"property": "adsorption energy", "adsorbate": "NMe3", "adsorbate_name": "trimethylamine", "adsorbate_formula": "C3H9N", "surface": "bare α-Al₂O₃(0001)", "series": ["Adsorption of ammonia and the methylamines on bare α-Al₂O₃(0001), changing the number of methyl groups", "Adsorption of NMe3 on bare oxides, changing the oxide", "Adsorption of NMe3 on α-Al₂O₃(0001), changing how the surface is ended"], "definition": "The energy of the slab with one adsorbate, less those of the relaxed clean slab and the free adsorbate, so that a negative one means binding. It has no zero-point, thermal or spin–orbit term.", "method": "Plane-wave PAW DFT, with a dipole correction and Gaussian smearing of 0.01 eV, extrapolated to none. r²SCAN+rVV10 relaxed the slabs at a cutoff of 570 eV with the Γ point. rev-vdW-DF2, RPBE-D3, HSE06-D3 and ωB97M-V are self-consistent single points on those structures, at 510 eV (570 for ωB97M-V). D3 is the dftd3 library's, with zero damping for RPBE and Becke–Johnson damping for HSE06. The free adsorbate is in a box, at Γ, relaxed from a conformer that the learned potential OrbMol chose. The DFT code's cutoffs are the middle of a smooth edge, and its single points have its search for lower electronic states. The slab's runs have no spin, and that with the adsorbate was tested for a magnetic state.", "slab": "The slab was cut from the bulk crystal, with 4 Al–O₃–Al layers, of which the lowest is held. Its back is bare and relaxed. Its cell has 56 Al and 84 O, and one adsorbate on one side, which is 0.73 per nm².", "search": "The learned potential PET-MAD with D3 and another learned potential proposed poses from 240 starts and 48 further moves. DFT took a few steps in 7 trials, and went on to relax 2. The search was for the whole molecule, and didn't look for its reactions, whose products may lie much lower. Starts were put in contact, so a barrier may lie between the gas and a structure here.", "known_errors": "Against 25 measured energies of small molecules on bare MgO, TiO₂ and ZnO, r²SCAN+rVV10 passed our check. It missed them by 0.12 eV on average (20% of their mean), always binding too strongly, and changes between like cases by 0.08 eV (23%). The other methods' errors in the energies were 9% in rev-vdW-DF2, 17% in RPBE-D3, 24% in HSE06-D3 and 19% in ωB97M-V. In 76 adsorptions of molecules on silicon and, less often, its oxide and nitride, mostly weak ones, the mean differences from our values corrected to CCSD(T) were 8% (0.05 eV) for r²SCAN+rVV10, 10% for rev-vdW-DF2, 12% for ωB97M-V, 15% for RPBE-D3 and 17% for HSE06-D3. In 70 random cases, two searches that were at least as thorough as this one differed by over 0.05 eV in five (by up to 1.2 eV, or about 50%), and in a sixth only one of them found a minimum with the molecule whole. So a lower structure is missed in a few per cent or more. In 25 cases, 1.3 to 2 times the area moved the energy by 0.02 eV on average (1%), and 0.19 at most. In 27 cases on nine crystalline faces, a slab half as thick again moved it by 0.01 eV on average (1%) and 0.08 at most, but on rutile TiO₂(110) the thickness moved it by up to 0.3 eV (12%).", "adsorption_energy_eV": {"r²SCAN+rVV10": -2.29, "rev-vdW-DF2": -2.1, "RPBE-D3": -2.08, "HSE06-D3": -2.36, "ωB97M-V": -2.34}, "agreement": "The 5 functionals agree on the sign. They span 0.28 eV, or 12% of r²SCAN+rVV10's value.", "log10_of_the_desorption_rate_per_s": {"about": "Only an estimate, which takes the binding energy for the barrier. Its prefactor of 1e16 per second is assumed, and could be off by two or three powers of ten. Each 0.1 eV of error in the energy is about another, and r²SCAN+rVV10 mostly binds too strongly, so the true rate is probably higher, and may lie outside the range. A reaction may come first.", "150 °C": {"r²SCAN+rVV10": -11, "range_over_the_functionals": [-12, -9]}, "300 °C": {"r²SCAN+rVV10": -4, "range_over_the_functionals": [-5, -2]}}, "in_r²SCAN+rVV10": {"geometry": {"about": "A bond here is a distance within 0.4 Å of the sum of two covalent radii, or 0.3 Å with H.", "binding": "Its N is bonded to 1 Al of the surface.", "bonds_to_the_surface": {"adsorbate N (which had bonds to 3 C) to surface Al (which had bonds to 3 O)": {"ang": [1.97], "bond_index_ICOBI": [0.41]}}, "height_of_its_lowest_N_over_the_outermost_Al_and_O_ang": 2.39, "its_most_changed_bonds_free_and_adsorbed_ang": {"C–N": [[1.449, 1.48], [1.449, 1.479], [1.45, 1.48]], "C–H": [[1.106, 1.095], [1.106, 1.095], [1.106, 1.095], [1.091, 1.089]]}, "angles_free_and_adsorbed_deg": {"at its bonded N": [[110.8, 110.8, 110.8], [110.2, 110.2, 110.2]]}, "largest_move_in_the_slab_but_for_H_ang": {"Al": 0.32}, "shortest_distance_to_its_periodic_images_ang": 8.48}, "parts_of_the_energy_eV": {"straining_the_slab": 0.33, "straining_the_adsorbate": 0.06, "joining_the_two_in_those_shapes": -2.68}, "rVV10's_term_within_the_whole_eV": -0.34, "bader_charges_e": {"net_on_the_adsorbate's_atoms": 0.03, "at_its_closest_bonds_before_and_after": {"adsorbate N (which had bonds to 3 C)": [-1.03, -1.22], "surface Al (which had bonds to 3 O)": [2.55, 2.56]}}, "dipole_of_the_free_adsorbate_debye": 0.49, "shift_of_the_vacuum_level_on_adsorption_eV": -0.67, "other_relaxed_structures": [{"binding": "Its N is bonded to 1 Al of the surface.", "closest_bonds": ["adsorbate N (which had bonds to 3 C) to surface Al (which had bonds to 3 O), 1.99 Å"], "energy_from_the_same_zero_eV": -2.21}], "structure": {"about": "In Å, from the slab's nearest atom, with z along the outward normal.", "cell_ang": [[12.576, 0.0, 0.0], [-6.288, 10.891, 0.0], [0.0, 0.0, 28.0]], "adsorbate": ["C 1.06 0.89 2.45", "N -0.01 -0.01 1.97", "C 0.23 -1.39 2.44", "C -1.33 0.46 2.44", "H 2.02 0.53 2.09", "H 0.89 1.89 2.05", "H 1.06 0.91 3.55", "H -0.56 -2.04 2.05", "H 0.25 -1.42 3.53", "H 1.18 -1.74 2.03", "H -1.49 1.48 2.08", "H -1.37 0.44 3.53", "H -2.11 -0.18 2.01"], "nearest_atoms_of_the_slab": ["Al 0.00 0.00 0.00", "O -1.28 -1.05 -0.48", "O 1.55 -0.58 -0.47", "O -0.27 1.63 -0.47", "O -2.91 0.97 -0.44", "O 0.62 -3.00 -0.45", "O 2.29 2.04 -0.44", "O -3.86 -1.45 -0.45", "O 3.19 -2.62 -0.45", "O 0.68 4.07 -0.45", "O -2.01 -3.69 -0.45", "O -2.19 3.58 -0.45", "O 4.20 0.11 -0.45", "Al -0.89 -2.57 -1.32", "Al -1.78 2.06 -1.32", "Al 2.67 0.52 -1.32", "Al -2.67 -0.51 -1.60", "Al 1.78 -2.05 -1.60", "Al 0.89 2.57 -1.60", "Al -4.49 1.56 -0.38", "Al 0.90 -4.67 -0.38", "Al 3.59 3.11 -0.38"]}}, "orbital_levels_from_the_vacuum_eV": {"about": "A thin slab's edges differ from a thick crystal's, and may be those of either face. An empty level within 1.2 eV of the vacuum is left out.", "r²SCAN+rVV10": {"clean_slab_over_the_whole_zone": {"highest_filled": -6.63, "lowest_empty": -1.29}, "free_adsorbate": {"highest_filled": -5.11}, "with_the_adsorbate_on_the_mesh": {"highest_filled": -5.92, "shares_of_those_on_the_adsorbate": [0.01]}}, "HSE06": {"clean_slab_over_the_whole_zone": {"highest_filled": -7.37}, "free_adsorbate": {"highest_filled": -5.85}, "with_the_adsorbate_on_the_mesh": {"highest_filled": -6.67, "shares_of_those_on_the_adsorbate": [0.0]}}}, "runs_below": "They are those on the slab with its adsorbate, and any that ran out of memory. The references' had like inputs, and are left out with their warnings. The first steps were stopped after six on purpose, which the DFT code can call a failure.", "run_times": ["relaxations with a learned potential, and not DFT (153 atoms): 20 s on one shared H100.", "search for poses with the learned potential PET-MAD-S 1.6.0 and D3 (153 atoms): 1,132 s on 16 vCPUs (AMD EPYC).", "r²SCAN+rVV10 first steps from several poses in the DFT code, 2 runs (153 atoms): 249 to 276 s each on 8 vCPUs (AMD EPYC).", "r²SCAN+rVV10 relaxation (153 atoms): 61 s on 8 vCPUs (AMD EPYC).", "r²SCAN+rVV10 single point, 2 runs (153 atoms): 131 to 210 s each on 8 vCPUs (AMD EPYC).", "rev-vdW-DF2 and RPBE single points (153 atoms): 48 s on 8 vCPUs (AMD EPYC).", "HSE06 single point (153 atoms): 18 s on one H200.", "ωB97M-V single point (153 atoms): 17 s on one H200."]}